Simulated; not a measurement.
{"formula": "Cs2RhBr2F4", "space_group": "I4/mmm", "property": "refractive index and optical absorption", "method": {"name": "r²SCAN+rVV10 by independent particles, moved to HSE06's gap, without excitons, local fields, phonons or spin–orbit coupling", "program": "dft", "known_error": "We have no test on magnets, and in our tests on 54 other crystals with direct gaps over 1.2 eV, it missed the refractive index measured below the gap by 3% on average."}, "notes": ["The onsets share the error of HSE06's gap. In our one test on a magnet of a 4d or 5d metal HSE06's gap was about 2 eV wider than the measured one, and in 44 magnetic insulators of 3d metals it missed by 0.7 eV on average.", "Coordinates of k are in the reciprocal axes of the conventional cell.", "The remaining notes are on the crystal's structure and ground state.", "Without a U, the gap in r²SCAN+rVV10 of a compound with moments on an open d shell can be several times too narrow.", "r²SCAN+rVV10 can choose the wrong magnetic order, or give one to a crystal that really has none."], "caution": "Some of these results are doubtful; see the notes after them.", "values": {"refractive_index_at_long_wavelengths": 1.89, "electronic_permittivity": 3.58, "refractive_index_at_589_nm": 1.98, "refractive_index_at_589_nm_by_polarisation": {"across c": 1.75, "along c": 2.37}, "birefringence_at_long_wavelengths": 0.446, "birefringence_at_589_nm": 0.613, "abbe_number": null, "onset_of_direct_absorption_at_1_per_μm_eV": 3.37, "onset_above_band_gap_eV": 1.66, "onset_of_direct_absorption_at_10_per_μm_eV": 3.57, "direct_absorption_at_589_nm_per_μm": 0.5, "efficiency_of_an_ideal_solar_cell_0.5_μm_thick_by_direct_absorption_percent": 5.1}, "structure": {"cell": {"a": 7.105, "c": 8.318}, "sites": [["Cs", "4d", 0, 0.5, 0.25], ["Rh", "2a", 0, 0, 0], ["Br", "4e", 0, 0, 0.2986], ["F", "8h", 0.1907, 0.1907, 0]], "relaxed_in": "r²SCAN+rVV10", "starting_structure": "a calculated one from the Alexandria database"}, "ground_state": {"method": "r²SCAN+rVV10", "program": "dft", "energy_above_hull_meV_per_atom": 34, "magnetic_order": "ferromagnetic", "kind_of_order_is_decided_in_this_method": false}, "notes_on_the_results": {"notes": ["Every transition is moved up by 1.36 eV, which makes the least direct gap 1.71 eV, as in HSE06. That is also its band gap.", "The transition across r²SCAN+rVV10's least direct gap, at the zone-boundary point k = (0, 0, 1), is forbidden or nearly so: its Kane energy 2|p|²/m is under 0.01 eV. The first transition at that point whose mean Kane energy is 1 eV or more lies 1.84 eV higher.", "Direct absorption that is under 1 per μm, but can still matter in a thick piece, begins at the least direct gap of 1.71 eV.", "Some polarisation reaches 1 per μm at 3.17 eV, and each has done so by 3.29 eV. But they don't all reach it at once until 4.09 eV. By axis, it is first reached at 3.17 eV across c and 3.28 eV along c.", "Up to 9 eV, the mean ε₂, smoothed by 0.1 eV, has 5 peaks, of which the lowest in energy and the most prominent are 4.7 at 3.7 eV, 5.3 at 4.2 eV, 3.7 at 5.0 eV and 5.2 at 8.4 eV.", "Light of 589 nm lies above the direct gap, so the index there is the real part of a complex one, which we haven't tested and which can change fast with the wavelength. The mean index rises by 0.0837 from 656 to 486 nm, for an Abbe number of 11.7, which doesn't count, since the crystal absorbs at or near those wavelengths.", "Sunlight (AM1.5G) offers 22.2 mA/cm² above the band gap of 1.71 eV, of which a film 500 nm thick on a mirror, with no reflection at its front, absorbs 4.1. With only the radiative loss of a perfect absorber with that gap, a film's efficiency would be 5.1%. That is as uncertain as the absorption near the edge.", "The shift exceeds the gap that it corrects, so the strength of the absorption near the edge is uncertain. Where that absorption is strong, the index is uncertain too, even at long wavelengths. In a magnet one shift for all transitions is crude, and those within an ion's own shell, which colour many such crystals, are missing.", "The remaining notes are on the crystal's structure and ground state.", "The magnetic order is undecided, since the lowest states are too close to rank with confidence.", "The gap depends on the order: in r²SCAN+rVV10 and on the same k-points, another state, with opposed spins and no net moment, has a gap that is 0.09 eV wider.", "The ground state leaves out spin–orbit coupling, which is strong on Rh, and can change or remove the moments, and with them the order and any gap."]}, "run_times": {"this_property": ["HSE06 single point (9 atoms, 32 k-points, spin-polarised): 10 s on 16 vCPUs (Intel Xeon).", "r²SCAN+rVV10 single point with independent-particle optics (9 atoms, 6×6×6 k-mesh, 84 bands, k·p interpolation between the k-points, spin-polarised): 1.8 min on 4 vCPUs (Intel Xeon).", "r²SCAN+rVV10 single point with independent-particle optics (9 atoms, 6×6×6 k-mesh, 1 k-point for the optics, 17 empty bands, spin-polarised): 58 s on 4 vCPUs (Intel Xeon).", "Together these used 14 vCPU-minutes."]}}